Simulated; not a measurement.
{"series": "The ions of IrOₙF2, in the gas", "what_changes": "the number of O ligands, n", "about": "These values are gathered from the members' own records, and the series may have further members that aren't given here. A pair of members is compared in the methods that have both. The methods disagree on it if two put it in opposite orders, each by more than any stated margin, and it's otherwise too close to tell if one is within that margin. Signs are counted likewise. A percentage is null where the mean size is within the margin. Agreement between methods doesn't show that they're right.", "quantities": [{"quantity": "the vertical ionisation energy, in eV", "methods_and_checks": ["Single points in PySCF, in a triple-zeta basis with diffuse functions (quadruple zeta for CCSD(T)), on ωB97X-D3(BJ) structures, with a shared spin–orbit shift and, unless the value is vertical, zero-point energy. A member may never have been made. The check that follows covers only the members that are marked as within it. On 24 measured vertical ionisation energies of transition metals' compounds (d⁰ and d¹⁰ halides and oxides, metallocenes and two carbonyls), ωB97M-V is off by a mean of 0.22 eV (2.3%), which passes the limit of 5% that was set beforehand, as do its trends."], "members": [{"member": "IrF2", "ωB97M-V": 10.76, "PBE0-D3(BJ)": 10.53, "r²SCAN-D4": 10.16, "B2GP-PLYP-D3(BJ)": 10.62, "CCSD(T)": 10.57}, {"member": "IrOF2", "ωB97M-V": 10.83, "PBE0-D3(BJ)": 10.78, "r²SCAN-D4": 10.44, "B2GP-PLYP-D3(BJ)": 10.35, "CCSD(T)": 10.48}, {"member": "IrO2F2", "note": "ωB97M-V is 0.62 eV from CCSD(T) for this value, so the main value is unsure. CCSD(T) is unsure, since its triples move it by 0.67 eV for this value. Its own record has more doubts.", "ωB97M-V": 11.2, "PBE0-D3(BJ)": 11.07, "r²SCAN-D4": 10.68, "B2GP-PLYP-D3(BJ)": 10.09, "CCSD(T)": 10.58}], "agreement": {"margin": 0.05, "all methods": {"on_each_member's_sign": {"agree": 3, "disagree": 0}, "on_each_pair's_order": {"agree": 0, "disagree": 3}}, "PBE0-D3(BJ) against ωB97M-V": {"on_each_member's_sign": {"agree": 3, "disagree": 0}, "on_each_pair's_order": {"agree": 3, "disagree": 0}, "mean_difference": -0.137, "mean_absolute_difference_as_percent_of_the_mean_size": 1.3, "mean_absolute_difference_in_changes_between_members_as_percent_of_their_mean_size": 40.9}, "r²SCAN-D4 against ωB97M-V": {"on_each_member's_sign": {"agree": 3, "disagree": 0}, "on_each_pair's_order": {"agree": 3, "disagree": 0}, "mean_difference": -0.503, "mean_absolute_difference_as_percent_of_the_mean_size": 4.6, "mean_absolute_difference_in_changes_between_members_as_percent_of_their_mean_size": 47.7}, "B2GP-PLYP-D3(BJ) against ωB97M-V": {"on_each_member's_sign": {"agree": 3, "disagree": 0}, "on_each_pair's_order": {"agree": 0, "disagree": 3}, "mean_difference": -0.577, "mean_absolute_difference_as_percent_of_the_mean_size": 5.3, "mean_absolute_difference_in_changes_between_members_as_percent_of_their_mean_size": 220.5}, "CCSD(T) against ωB97M-V": {"on_each_member's_sign": {"agree": 3, "disagree": 0}, "on_each_pair's_order": {"agree": 1, "disagree": 1, "too_close_to_tell": 1}, "mean_difference": -0.387, "mean_absolute_difference_as_percent_of_the_mean_size": 3.5, "mean_absolute_difference_in_changes_between_members_as_percent_of_their_mean_size": 97.7}}}, {"quantity": "the adiabatic ionisation energy, in eV", "methods_and_checks": ["Single points in PySCF, in a triple-zeta basis with diffuse functions (quadruple zeta for CCSD(T)), on ωB97X-D3(BJ) structures, with a shared spin–orbit shift and, unless the value is vertical, zero-point energy. A member may never have been made. Each ion has the lowest form that any start reached. Other isomers weren't searched for, and may lie lower. The check that follows covers only the members that are marked as within it. On 23 measured adiabatic ionisation energies of transition metals' compounds (small oxides, carbonyls, Cp compounds and three monofluorides), ωB97M-V is off by a mean of 0.22 eV (2.9%), which passes the limit of 5% that was set beforehand, as do its trends."], "members": [{"member": "IrF2", "ωB97M-V": 10.7, "PBE0-D3(BJ)": 10.46, "r²SCAN-D4": 10.11, "B2GP-PLYP-D3(BJ)": 10.56, "CCSD(T)": 10.53}, {"member": "IrOF2", "ωB97M-V": 10.53, "PBE0-D3(BJ)": 10.49, "r²SCAN-D4": 10.3, "B2GP-PLYP-D3(BJ)": 10.28, "CCSD(T)": 10.38}, {"member": "IrO2F2", "note": "In the reference determinant of B2GP-PLYP-D3(BJ), IrO2F2 is a mixture of spins (⟨S²⟩ is 0.92, against 0.75 for a pure doublet), which makes B2GP-PLYP-D3(BJ) less sure.", "ωB97M-V": 10.9, "PBE0-D3(BJ)": 10.8, "r²SCAN-D4": 10.56, "B2GP-PLYP-D3(BJ)": 10.12, "CCSD(T)": 10.55}], "agreement": {"margin": 0.05, "all methods": {"on_each_member's_sign": {"agree": 3, "disagree": 0}, "on_each_pair's_order": {"agree": 0, "disagree": 3}}, "PBE0-D3(BJ) against ωB97M-V": {"on_each_member's_sign": {"agree": 3, "disagree": 0}, "on_each_pair's_order": {"agree": 2, "disagree": 0, "too_close_to_tell": 1}, "mean_difference": -0.127, "mean_absolute_difference_as_percent_of_the_mean_size": 1.2, "mean_absolute_difference_in_changes_between_members_as_percent_of_their_mean_size": 54.1}, "r²SCAN-D4 against ωB97M-V": {"on_each_member's_sign": {"agree": 3, "disagree": 0}, "on_each_pair's_order": {"agree": 2, "disagree": 1}, "mean_difference": -0.387, "mean_absolute_difference_as_percent_of_the_mean_size": 3.6, "mean_absolute_difference_in_changes_between_members_as_percent_of_their_mean_size": 97.3}, "B2GP-PLYP-D3(BJ) against ωB97M-V": {"on_each_member's_sign": {"agree": 3, "disagree": 0}, "on_each_pair's_order": {"agree": 1, "disagree": 2}, "mean_difference": -0.39, "mean_absolute_difference_as_percent_of_the_mean_size": 3.6, "mean_absolute_difference_in_changes_between_members_as_percent_of_their_mean_size": 173.0}, "CCSD(T) against ωB97M-V": {"on_each_member's_sign": {"agree": 3, "disagree": 0}, "on_each_pair's_order": {"agree": 2, "disagree": 0, "too_close_to_tell": 1}, "mean_difference": -0.223, "mean_absolute_difference_as_percent_of_the_mean_size": 2.1, "mean_absolute_difference_in_changes_between_members_as_percent_of_their_mean_size": 54.1}}}, {"quantity": "the adiabatic electron affinity, in eV", "methods_and_checks": ["Single points in PySCF, in a triple-zeta basis with diffuse functions (quadruple zeta for CCSD(T)), on ωB97X-D3(BJ) structures, with a shared spin–orbit shift and, unless the value is vertical, zero-point energy. A member may never have been made. Each ion has the lowest form that any start reached. Other isomers weren't searched for, and may lie lower. The check that follows covers only the members that are marked as within it. On 36 measured adiabatic electron affinities of transition metals' compounds (mostly oxides and carbonyls, with only two halides), ωB97M-V is off by a mean of 0.20 eV (9.8%), which passes the limit of 12% that was set beforehand, as do its trends."], "members": [{"member": "IrF2", "note": "In r²SCAN-D4 the adiabatic affinity is above the vertical detachment energy, by up to 0.21 eV in electronic energy, which a method's own lowest structures and states couldn't give. These are single points on ωB97X-D3(BJ)'s, so at least one of the two values is poor there.", "ωB97M-V": 2.5, "PBE0-D3(BJ)": 2.55, "r²SCAN-D4": 2.8, "B2GP-PLYP-D3(BJ)": 2.72, "CCSD(T)": 2.78}, {"member": "IrOF2", "ωB97M-V": 2.97, "PBE0-D3(BJ)": 2.86, "r²SCAN-D4": 2.81, "B2GP-PLYP-D3(BJ)": 2.82, "CCSD(T)": 2.94}, {"member": "IrO2F2", "note": "ωB97M-V is 0.36 eV from CCSD(T) for this value, so the main value is unsure. In the reference determinant of B2GP-PLYP-D3(BJ), IrO2F2 is a mixture of spins (⟨S²⟩ is 0.92, against 0.75 for a pure doublet), which makes B2GP-PLYP-D3(BJ) less sure.", "ωB97M-V": 4.4, "PBE0-D3(BJ)": 4.23, "r²SCAN-D4": 4.07, "B2GP-PLYP-D3(BJ)": 4.89, "CCSD(T)": 4.76}], "agreement": {"margin": 0.05, "all methods": {"on_each_member's_sign": {"agree": 3, "disagree": 0}, "on_each_pair's_order": {"agree": 2, "disagree": 0, "too_close_to_tell": 1}}, "PBE0-D3(BJ) against ωB97M-V": {"on_each_member's_sign": {"agree": 3, "disagree": 0}, "on_each_pair's_order": {"agree": 3, "disagree": 0}, "mean_difference": -0.0767, "mean_absolute_difference_as_percent_of_the_mean_size": 3.3, "mean_absolute_difference_in_changes_between_members_as_percent_of_their_mean_size": 11.6}, "r²SCAN-D4 against ωB97M-V": {"on_each_member's_sign": {"agree": 3, "disagree": 0}, "on_each_pair's_order": {"agree": 2, "disagree": 0, "too_close_to_tell": 1}, "mean_difference": -0.0633, "mean_absolute_difference_as_percent_of_the_mean_size": 8.0, "mean_absolute_difference_in_changes_between_members_as_percent_of_their_mean_size": 33.2}, "B2GP-PLYP-D3(BJ) against ωB97M-V": {"on_each_member's_sign": {"agree": 3, "disagree": 0}, "on_each_pair's_order": {"agree": 3, "disagree": 0}, "mean_difference": 0.187, "mean_absolute_difference_as_percent_of_the_mean_size": 8.7, "mean_absolute_difference_in_changes_between_members_as_percent_of_their_mean_size": 33.7}, "CCSD(T) against ωB97M-V": {"on_each_member's_sign": {"agree": 3, "disagree": 0}, "on_each_pair's_order": {"agree": 3, "disagree": 0}, "mean_difference": 0.203, "mean_absolute_difference_as_percent_of_the_mean_size": 6.8, "mean_absolute_difference_in_changes_between_members_as_percent_of_their_mean_size": 20.5}}}, {"quantity": "the peak of the total cross section for ionisation by electrons, in Å²", "methods_and_checks": ["The binary-encounter-Bethe (BEB) model, on PySCF's Hartree–Fock orbitals with its threshold moved to DFT's ionisation energy, or on G₀W₀'s levels from ωB97X-D3(BJ). Both have core potentials beyond Ne. On 1 measured peak cross section of a transition metal's compound, BEB on Hartree–Fock's levels is off by 0.30 Å² (2.0%), but that is too few to judge."], "members": [{"member": "IrF2", "BEB on Hartree–Fock's levels": 6.85, "BEB on G₀W₀'s levels": 8.43}, {"member": "IrOF2", "BEB on Hartree–Fock's levels": 7.42, "BEB on G₀W₀'s levels": 9.11}, {"member": "IrO2F2", "note": "In the reference determinant of B2GP-PLYP-D3(BJ), IrO2F2 is a mixture of spins (⟨S²⟩ is 0.92, against 0.75 for a pure doublet), which makes B2GP-PLYP-D3(BJ) less sure.", "BEB on Hartree–Fock's levels": 8.15, "BEB on G₀W₀'s levels": 10.0}], "agreement": {"BEB on G₀W₀'s levels against BEB on Hartree–Fock's levels": {"on_each_member's_sign": {"agree": 3, "disagree": 0}, "on_each_pair's_order": {"agree": 3, "disagree": 0}, "mean_difference": 1.71, "mean_absolute_difference_as_percent_of_the_mean_size": 22.8, "mean_absolute_difference_in_changes_between_members_as_percent_of_their_mean_size": 20.8}}}, {"quantity": "the mean static electronic polarisability, in Å³", "methods_and_checks": ["ωB97M-V without its VV10 term, in PySCF, with all electrons in x2c-TZVPPall and diffuse functions. The polarisability is the electronic part alone, from the dipole in small static fields. The check that follows covers only the members that are marked as within it. On 16 measured polarisabilities (of hydrides, halides, three metallocenes and OsO4), ωB97M-V is off by a mean of 0.31 Å³ (3.6%), which passes the limit of 6% that was set beforehand, as do its trends."], "members": [{"member": "IrF2", "ωB97M-V": 4.98}, {"member": "IrOF2", "ωB97M-V": 5.78}, {"member": "IrO2F2", "note": "In the reference determinant of B2GP-PLYP-D3(BJ), IrO2F2 is a mixture of spins (⟨S²⟩ is 0.92, against 0.75 for a pure doublet), which makes B2GP-PLYP-D3(BJ) less sure.", "ωB97M-V": 6.76}]}]}